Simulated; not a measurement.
{"formula": "Sr2InSbO6", "space_group": "P2_1/c", "property": "phonon spectrum", "method": {"name": "harmonic phonons by finite displacements in r²SCAN", "program": "The DFT code for the forces and phonopy 4.13 for the interpolation, with our own scripts for the force constants and sums", "known_error": "In our tests of r²SCAN on insulators without moments, the highest optical frequency at Γ, without any longitudinal shift, was typically 1.3% from the measured one (91 crystals) and the entropy at 298 K 1.2% (62), with nine in ten within about 6 and 4%, but one soft polar mode was 30% too low."}, "notes": ["The force constants are from frozen waves at 8 distinct wavevectors, on a superlattice that is at least 11 Å across.", "The LO–TO splitting is from Born charges and ε∞ found by perturbation theory with r²SCAN.", "The sums over the modes are given whether or not the crystal survives to each temperature, and leave out anharmonicity and thermal expansion.", "An instability between the calculated wavevectors could be missed, as could a weak one to a uniform strain.", "The Debye temperature is that of a Debye spectrum with the same mean frequency, and can lie far from the usual one, which rests on the sound waves.", "The dispersion's lines are in the reciprocal axes of the conventional cell, and run from Γ up to the wave that doubles the primitive cell. A point with * is interpolated, which is least sure for the lowest branches, and can make a real mode imaginary. At ζ = 0 the longitudinal modes have their shift for that direction.", "Wavevectors q are in the reciprocal axes of the conventional cell.", "The values leave out spin–orbit coupling.", "The remaining notes are on the crystal's structure and ground state.", "The gap in r²SCAN is typically 20 to 30% too narrow, by our tests."], "caution": "The crystal's structure or ground state is in some doubt; see the notes after the results.", "values": {"has_imaginary_modes": false, "highest_frequency_cm-1": 741, "optical_frequencies_at_gamma_cm-1": [96, 98, 106, 114, 115, 117, 120, 129, 137, 137, 138, 144, 147, 150, 152, 155, 161, 175, 200, 211, 213, 214, 218, 219, 222, 250, 251, 262, 270, 273, 276, 315, 320, 325, 329, 345, 353, 359, 366, 383, 390, 403, 409, 436, 453, 515, 516, 518, 625, 625, 632, 635, 637, 641, 693, 723, 740], "frequencies_at_zone_boundary_cm-1": {"q = (0, 0, 1/2)": [67, 67, 69, 69, 111, 111, 114, 114, 116, 116, 128, 128, 130, 130, 150, 150, 165, 165, 172, 172, 176, 176, 209, 209, 220, 220, 226, 226, 252, 252, 265, 265, 277, 277, 319, 319, 327, 327, 354, 354, 372, 372, 401, 401, 421, 421, 445, 445, 516, 516, 572, 572, 625, 625, 639, 639, 711, 711, 737, 737], "q = (1/2, 0, 0)": [72, 80, 82, 90, 94, 95, 104, 107, 109, 120, 120, 124, 150, 152, 158, 162, 163, 179, 179, 187, 188, 193, 199, 200, 203, 205, 221, 221, 233, 236, 271, 274, 285, 287, 313, 326, 336, 340, 342, 344, 356, 361, 386, 388, 443, 446, 452, 453, 574, 577, 583, 584, 586, 586, 591, 594, 731, 732, 738, 739], "q = (0, 1/2, 1/2)": [75, 75, 87, 87, 96, 96, 97, 97, 115, 115, 123, 123, 159, 159, 167, 167, 181, 181, 182, 182, 199, 199, 200, 200, 203, 203, 217, 217, 254, 254, 266, 266, 279, 279, 320, 320, 344, 344, 357, 357, 367, 367, 386, 386, 429, 429, 433, 433, 581, 581, 586, 586, 589, 589, 596, 596, 730, 730, 738, 738], "q = (1/2, 1/2, 1/2)": [76, 76, 94, 94, 99, 99, 112, 112, 116, 116, 125, 125, 134, 134, 136, 136, 149, 149, 185, 185, 203, 203, 209, 209, 211, 211, 229, 229, 270, 270, 272, 272, 286, 286, 326, 326, 331, 331, 363, 363, 365, 365, 383, 383, 436, 436, 456, 456, 518, 518, 628, 628, 632, 632, 636, 636, 692, 692, 724, 724], "q = (1/2, 0, 1/2)": [78, 78, 87, 87, 98, 98, 106, 106, 117, 117, 130, 130, 137, 137, 158, 158, 163, 163, 178, 178, 183, 183, 196, 196, 214, 214, 221, 221, 260, 260, 262, 262, 282, 282, 321, 321, 340, 340, 351, 351, 354, 354, 387, 387, 440, 440, 458, 458, 556, 556, 576, 576, 585, 585, 634, 634, 723, 723, 735, 735], "q = (0, 1/2, 0)": [84, 84, 89, 89, 99, 99, 107, 107, 111, 111, 129, 129, 137, 137, 167, 167, 169, 169, 181, 181, 189, 189, 202, 202, 213, 213, 234, 234, 253, 253, 265, 265, 291, 291, 315, 315, 328, 328, 362, 362, 379, 379, 391, 391, 409, 409, 446, 446, 553, 553, 585, 585, 596, 596, 634, 634, 721, 721, 733, 733], "q = (1/2, 1/2, 0)": [86, 86, 90, 90, 101, 101, 103, 103, 115, 115, 117, 117, 141, 141, 142, 142, 181, 181, 186, 186, 189, 189, 200, 200, 219, 219, 225, 225, 262, 262, 279, 279, 292, 292, 323, 323, 330, 330, 349, 349, 372, 372, 378, 378, 444, 444, 447, 447, 564, 564, 570, 570, 629, 629, 633, 633, 717, 717, 720, 720]}, "dispersion_cm-1": {"(ζ, 0, 0)": {"ζ = 0": [0, 0, 0, 96, 98, 107, 114, 115, 117, 121, 129, 137, 137, 138, 147, 148, 150, 152, 161, 164, 175, 200, 213, 214, 214, 218, 222, 250, 251, 252, 262, 273, 274, 276, 315, 320, 325, 333, 345, 359, 366, 383, 390, 403, 409, 436, 453, 454, 515, 516, 518, 625, 625, 632, 637, 638, 693, 723, 726, 740], "ζ = 1/4*": [53, 57, 87, 91, 101, 104, 107, 108, 118, 120, 127, 135, 136, 141, 148, 155, 157, 159, 167, 173, 177, 185, 195, 211, 214, 218, 229, 238, 247, 256, 260, 265, 283, 284, 317, 321, 329, 331, 342, 354, 363, 368, 388, 397, 424, 442, 451, 457, 536, 537, 540, 602, 614, 614, 616, 625, 720, 728, 729, 740], "ζ = 1/2": [72, 80, 82, 90, 94, 95, 104, 107, 109, 120, 120, 124, 150, 152, 158, 162, 163, 179, 179, 187, 188, 193, 199, 200, 203, 205, 221, 221, 233, 236, 271, 274, 285, 287, 313, 326, 336, 340, 342, 344, 356, 361, 386, 388, 443, 446, 452, 453, 574, 577, 583, 584, 586, 586, 591, 594, 731, 732, 738, 739]}, "(0, ζ, 0)": {"ζ = 0": [0, 0, 0, 96, 98, 106, 115, 117, 118, 120, 130, 137, 137, 138, 144, 148, 152, 155, 161, 162, 175, 206, 211, 213, 214, 219, 221, 246, 250, 253, 265, 270, 273, 276, 320, 324, 329, 345, 353, 359, 366, 383, 388, 403, 409, 411, 436, 461, 515, 516, 518, 625, 632, 635, 637, 641, 693, 721, 723, 740], "ζ = 1/4*": [48, 52, 77, 96, 100, 103, 108, 113, 115, 122, 127, 134, 137, 139, 145, 149, 162, 164, 168, 176, 178, 200, 207, 209, 214, 221, 224, 247, 252, 254, 262, 271, 275, 287, 319, 320, 323, 341, 352, 364, 375, 379, 393, 397, 403, 414, 439, 455, 526, 539, 543, 595, 625, 630, 633, 635, 713, 721, 723, 740], "ζ = 1/2": [84, 84, 89, 89, 99, 99, 107, 107, 111, 111, 129, 129, 137, 137, 167, 167, 169, 169, 181, 181, 189, 189, 202, 202, 213, 213, 234, 234, 253, 253, 265, 265, 291, 291, 315, 315, 328, 328, 362, 362, 379, 379, 391, 391, 409, 409, 446, 446, 553, 553, 585, 585, 596, 596, 634, 634, 721, 721, 733, 733]}, "(0, 0, ζ)": {"ζ = 0": [0, 0, 0, 96, 98, 107, 114, 115, 117, 122, 129, 137, 137, 138, 147, 150, 152, 155, 160, 161, 175, 200, 211, 213, 218, 219, 222, 250, 251, 254, 262, 270, 276, 277, 315, 320, 325, 334, 352, 359, 364, 383, 390, 403, 409, 436, 439, 453, 515, 516, 518, 625, 625, 632, 637, 641, 693, 723, 725, 740], "ζ = 1/4*": [36, 37, 63, 90, 90, 109, 110, 113, 115, 125, 129, 133, 133, 145, 146, 152, 154, 161, 164, 168, 173, 195, 198, 216, 218, 221, 223, 243, 251, 252, 263, 268, 277, 277, 316, 320, 326, 331, 352, 357, 366, 379, 394, 407, 409, 432, 441, 450, 516, 517, 533, 613, 625, 625, 638, 641, 699, 721, 729, 740], "ζ = 1/2": [67, 67, 69, 69, 111, 111, 114, 114, 116, 116, 128, 128, 130, 130, 150, 150, 165, 165, 172, 172, 176, 176, 209, 209, 220, 220, 226, 226, 252, 252, 265, 265, 277, 277, 319, 319, 327, 327, 354, 354, 372, 372, 401, 401, 421, 421, 445, 445, 516, 516, 572, 572, 625, 625, 639, 639, 711, 711, 737, 737]}}, "density_of_states": {"bin_width_cm-1": 40, "percent_of_modes": [0, 3, 13, 10, 11, 9, 8, 4, 9, 6, 3, 4, 0, 3, 4, 7, 0, 2, 5]}, "mean_frequency_cm-1": 311, "mean_frequency_by_element_cm-1": {"Sr": 135, "In": 185, "Sb": 248, "O": 402}, "debye_temperature_of_the_mean_frequency_K": 597, "widest_gap_cm-1": 54, "branch_groups": [{"branches": 34, "range_cm-1": [0, 295], "kinetic_energy_percent": {"O": 37, "Sr": 35, "In": 17, "Sb": 12}}, {"branches": 14, "range_cm-1": [313, 461], "kinetic_energy_percent": {"O": 86, "Sb": 11}}, {"branches": 8, "range_cm-1": [515, 641], "kinetic_energy_percent": {"O": 96}}, {"branches": 4, "range_cm-1": [692, 741], "kinetic_energy_percent": {"O": 96}}], "zero_point_energy_meV_per_atom": 57.9, "vibrational_free_energy_meV_per_atom": {"50 K": 58, "100 K": 56, "200 K": 45, "298 K": 25, "600 K": -72, "1000 K": -257}, "vibrational_entropy_J_per_K_mol_atoms": {"50 K": 1.5, "100 K": 6.1, "200 K": 15.2, "298 K": 22.6, "600 K": 38.1, "1000 K": 50.3}, "isochoric_heat_capacity_J_per_K_mol_atoms": {"50 K": 3.7, "100 K": 9.7, "200 K": 16.8, "298 K": 20.1, "600 K": 23.5, "1000 K": 24.4}, "isochoric_specific_heat_at_298_K_J_per_g_K": 0.397, "mean_on_site_force_constant_N_per_m": {"Sr": 113, "In": 279, "Sb": 585, "O": 185}, "rms_displacement_along_one_axis_at_298_K_Å": {"Sr": 0.083, "In": 0.059, "Sb": 0.053, "O": 0.089}, "rms_displacement_along_one_axis_at_0_K_Å": {"Sr": 0.041, "In": 0.031, "Sb": 0.028, "O": 0.059}, "rms_displacement_by_axis_at_298_K_Å": {"Sr": {"a": 0.082, "b": 0.086, "c": 0.082}, "In": {"a": 0.059, "b": 0.059, "c": 0.06}, "Sb": {"a": 0.053, "b": 0.053, "c": 0.052}, "O": {"a": 0.087, "b": 0.092, "c": 0.088}}}, "structure": {"cell": {"a": 5.736, "b": 5.754, "c": 9.925, "beta": 125.2}, "sites": [["Sr", "4e", 0.2563, 0.0298, 0.75], ["In", "2a", 0, 0, 0], ["Sb", "2d", 0.5, 0, 0.5], ["O", "4e", 0.1901, 0.016, 0.2604], ["O", "4e", 0.2628, 0.7064, 0.0362], ["O", "4e", 0.3338, 0.2258, 0.038]], "relaxed_in": "r²SCAN", "starting_structure": "a calculated one from the Materials Project"}, "ground_state": {"method": "r²SCAN", "program": "dft", "energy_above_hull_meV_per_atom": 0, "magnetic_order": "none"}, "notes_on_the_results": {"notes": ["The optical frequencies at Γ are without the shift of the longitudinal modes, which takes none above the highest.", "The zone's boundary is listed only where a wave doubles the cell. The softest mode there has 42% of its kinetic energy on Sr, 21% on In, 20% on Sb and 17% on O.", "The remaining notes are on the crystal's structure and ground state.", "Learned potentials relaxed some other structures of this formula and put them higher, and DFT didn't calculate them, so one may still be lower."]}, "run_times": {"this_property": ["r²SCAN single point (20 atoms, 64 k-points): 24 s on 4 vCPUs (AMD EPYC).", "r²SCAN single point, 144 runs: from 8 s (20 atoms, 64 k-points) to 52 s (40 atoms, 32 k-points) on 16 vCPUs (AMD EPYC), summing to 50 min.", "r²SCAN DFPT permittivity and Born charges with their ground state (20 atoms, 60 k-points, further k-points of its own for the field's response): 39 s on 16 vCPUs (AMD EPYC).", "phonopy, phonon spectrum and thermal properties from given force constants (20 atoms): 5 s on 4 vCPUs (AMD EPYC).", "phonopy, phonon density of states from given force constants (20 atoms): 2 s on 4 vCPUs (AMD EPYC).", "phonopy, phonon dispersion from given force constants (20 atoms): 1 s on 4 vCPUs (AMD EPYC).", "Together these used 14 vCPU-hours."]}}